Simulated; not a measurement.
{"formula": "AgMgVO4", "space_group": "Pnma", "property": "point defect", "of": {"defect": "Mg on V's site"}, "method": {"name": "r²SCAN supercell at one k-point, searched from several starting structures in PBEsol, relaxed in VASP, given its energies by single points in our DFT code, corrected for its size, and set against HSE06's band edges", "program": "VASP 6.6.1 for the supercells' structures, with our DFT code for their energies, our DFT code for the band edges and the permittivity, and pydefect 0.10.1 for the correction", "known_error": "This sort of defect wasn't checked systematically, but donors' levels deeper than 0.1 eV were 0.4 eV from measured ones on average, and anion vacancies' 0.6 eV; formation energies were 0.5 eV off for Schottky and Frenkel pairs, nearly all in halides, and a like calculation of neutral oxygen vacancies was 0.8 eV off. All those tests but the oxygen vacancies' had VASP's energies for the supercells, and not our DFT code's. The cells weren't relaxed again in our DFT code, which would usually change the energies only slightly."}, "notes": ["Charges from +3 to −3 were calculated, in a supercell of 112 atoms whose images lie 11.6 Å apart. There, at one mean-value k-point, away from Γ, VASP relaxed 26 defect structures with PBEsol, and then, with r²SCAN, the best at each charge that the defect held. A relaxation stops, often at its first step in the second functional, once it is predicted to gain under 4 meV more in the first or 8 meV in the second, and that gain is counted. One that runs out of steps may have up to 50 meV left. The size correction (after Kumagai and Oba) uses a static permittivity of 13 to 30 by axis.", "The remaining notes are on the crystal's structure and ground state.", "r²SCAN puts Cu's and Ag's filled d levels too high, so such a compound's gap is typically 0.8 to 1.5 eV too narrow, and can close."], "caution": "Some of these results are doubtful; see the notes after them.", "structure": {"cell": {"a": 9.408, "b": 6.705, "c": 5.315}, "sites": [["Ag", "4c", 0.1507, 0.25, 0.4973], ["Mg", "4a", 0, 0, 0], ["V", "4c", 0.3218, 0.25, 0.023], ["O", "4c", 0.1348, 0.25, 0.0584], ["O", "4c", 0.3841, 0.25, 0.7141], ["O", "8d", 0.1144, 0.5516, 0.6833]], "relaxed_in": "r²SCAN", "starting_structure": "a calculated one from the Materials Project"}, "values": {"host_band_gap_eV": 3.82, "stable_charges": null, "transition_levels": [{"charges": "+1/0", "above_valence_band_eV": null, "below_conduction_band_eV": null}, {"charges": "0/-1", "above_valence_band_eV": null, "below_conduction_band_eV": null}, {"charges": "-1/-2", "above_valence_band_eV": null, "below_conduction_band_eV": null}, {"charges": "-2/-3", "above_valence_band_eV": 2.54, "below_conduction_band_eV": 1.27}], "formation_energy_with_fermi_level_at_valence_band_top_eV": {"+1": null, "0": null, "-1": null, "-2": 7.7, "-3": 10.24}, "formation_energy_with_fermi_level_in_mid_gap_eV": null, "growth_for_these_energies": {"chemical_potentials_from_elements_at_0_K_eV": {"Mg": -5.56, "V": -7.15}, "in_equilibrium_with": ["the phases into which the crystal would decompose, in its place", "elemental Ag", "solid Ag₃VO₄ from the Materials Project", "solid Mg₃V₂O₈ from the Materials Project", "solid Mg₂V₂O₇ from the Materials Project"]}, "unpaired_electrons": {"+1": null, "0": null, "-1": 2, "-2": 1, "-3": 0}}, "ground_state": {"method": "r²SCAN", "program": "our DFT code", "energy_above_hull_meV_per_atom": 11, "magnetic_order": "none"}, "notes_on_the_results": {"notes": ["Aligned by the mean electrostatic potential, HSE06's valence-band top lies 0.80 eV below r²SCAN's, and its conduction-band bottom 0.44 eV above r²SCAN's, whose gap is 2.58 eV with the supercell's settings. Unless it is said below, a deep level stays put while those edges move, so its depth changes by that edge's shift.", "The formation energies and levels are from single points in our DFT code with r²SCAN, at the same k-point, on the structures that VASP relaxed: the perfect cell's and the defect's at charges of +3, +2, +1, 0, −1, −2 and −3, and also as the trapped hole distorts it. The elements' energies are our DFT code's too, as the chemical potentials are. The structures, the spins, the orbitals that decide which states count and the relaxation that follows a capture are VASP's. So are r²SCAN's own gap and band edges above.", "It isn't clear whether one of its orbitals shifts with a band edge from r²SCAN to HSE06, which leaves its level (+2/+1) unsettled.", "At a charge of −3, it has 4 O at 1.93 Å, where V had 4 O at 1.69 to 1.77 Å. At a charge of −2, with one unpaired electron and 74% of the atoms' spin on one Ag and two O, it has 4 O at 1.91 to 1.97 Å, where V had 4 O at 1.69 to 1.77 Å. At a charge of −1, with two unpaired electrons and 78% of the atoms' spin on two Ag and four O, it has 4 O at 1.91 to 1.99 Å, where V had 4 O at 1.69 to 1.77 Å, and lies 0.4 Å off the site, and 2 Ag atoms have moved 0.6 to 0.7 Å towards the defect's site. At a charge of 0, with one unpaired electron and 75% of the atoms' spin on one Ag and two O, it has 4 O at 1.92 to 2.06 Å, where V had 4 O at 1.69 to 1.77 Å, and lies 0.4 Å off the site, and 2 Ag atoms have moved 0.7 to 0.8 Å towards the defect's site. At a charge of +1, it has 5 O at 1.93 to 2.31 Å, where V had 4 O at 1.69 to 1.77 Å, and lies 0.6 Å off the site, and one Ag atom has moved 1.0 Å towards the defect's site.", "By these energies the crystal can't form from O₂ at 1000 K and 1 bar (−1.10 eV for O), so, of the growths that its competing phases allow, the one that needs the least of that gas is taken, whether or not it is the best. These energies put the crystal 11 meV per atom above its competing phases of other formulas, which is within the functional's error, so it is taken as level with them, which narrows the chemical potentials' range or fixes them.", "The spin isn't settled, since with two unpaired electrons the charge of +1 lies only about 0.05 eV higher than with none; and with three unpaired electrons the charge of 0 lies only about 0.01 eV higher than with one.", "This method gives each carrier all of its band edge's move from r²SCAN to HSE06, or none of it, though a carrier may really take a part. Carriers that several atoms near the defect share are given none, which may leave the calculated state too low at a charge of +3, +2, +1, 0 and −1. Carriers in a wide orbital are given all of it, which raises the calculated state by 1.6 eV at a charge of +3, and may be too much. So the energy at a charge of +3, +2, +1, 0 or −1 turns on that, and isn't settled. That leaves the list of stable charges and the levels (+2/+1), (+1/0), (0/−1) and (−1/−2) unsettled.", "The energy at a charge of +2 turns on whether one of its orbitals shifts with a band edge from r²SCAN to HSE06, so neither that nor its levels are settled. Whether a charge more positive than +1 is stable isn't known, since that turns on an energy that this method can't give.", "With the Fermi level less than 0.40 eV below the conduction-band bottom its energy is below zero, so it would form until it had pushed the Fermi level back.", "Each charge's spin was chosen at a k-point that splits degenerate levels, and in PBEsol unless another came close there, so a higher one may be the true one. This Mg has no valence electron left to give once the defect's charge is −3, so at +1 the further holes are on the host's atoms. Only the nearest neighbours are listed, so longer bonds may be left out. In such a compound of V, HSE06's gap may be too wide as well as too narrow, and the levels' depths err with it. The edges' error also passes into the formation energies of charged states, and of those with a shallow or localised carrier.", "With two or more holes, this defect may have a lower structure than the search found, since two O atoms can then bond, and not every pair was tried. So the values that this is likeliest to change aren't given, and the others are for the structures that were found."]}, "run_times": {"this_property": ["Our DFT code, r²SCAN single point, 10 runs: from 16 s (28 atoms, 36 k-points) to 4.7 min (112 atoms, 1 k-point, spin-polarised, charged cell) on 4 vCPUs, summing to 16 min.", "Our DFT code, HSE06 single point with band energies (28 atoms, 32 k-points, bands at 3 k-points): 2.3 min on 16 vCPUs (AMD EPYC).", "Our DFT code, r²SCAN single point with band energies, 2 runs (28 atoms, 64 k-points): 22 s (bands at 4 k-points) and 71 s (bands at 14 k-points) on 4 vCPUs.", "Our DFT code, r²SCAN DFPT Γ-point phonons, permittivity and Born charges with their ground state (28 atoms, 48 k-points, further k-points of its own for the field's response): 2.2 min on 16 vCPUs (AMD EPYC).", "pydefect, finite-size charge corrections, 41 runs: 2 to 5 s each on 4 vCPUs (AMD EPYC), summing to 2.1 min.", "Its runs, timed or not, include those on the perfect crystal, and any on an element, but not those behind its hull of competing phases."]}}